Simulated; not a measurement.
{"material": "amorphous Al₀.₈Si₀.₂O₁.₁₆N₀.₂₉ on GaN", "family": "amorphous insulators on GaN and silicon carbide", "design": {"channel": "GaN", "host": "Al", "guest": "Si", "share": 0.2, "nitrogen": 0.2}, "what": "one periodic stack of amorphous Al₀.₈Si₀.₂O₁.₁₆N₀.₂₉ and GaN(0001), with two interfaces", "formula": "Al44Ga120H18N138O70Si11", "method": "Quenched from the melt with the learned potential PET-MAD, and partly relaxed in r²SCAN with the channel's inner planes held. The barriers use this stack's line-up, HSE06 edges for the channel, and dielectric-dependent PBE0 edges for the vibrating glass. The channel is two mirrored halves, whose backs are capped with hydrogen and face each other across a gap.", "check_against_measurements": {"summary": "Barriers for holes were compared with 18 photoemission values from three groups, mostly of simple oxides on GaN. A change of insulator within one group's values was 0.63 eV off, against 1.03 eV for predicting no change, but among the metal oxides alone it was hardly better than predicting no change. Barriers for electrons failed the same check (1.6 eV off, no better than no change), and oxynitrides, the interface's own dipole and the other properties are unchecked.", "properties": {"barrier for holes": {"bar": "missed, with an error in a change of 0.63 eV, where 0.5 was allowed and predicting no change gives 1.03", "least_change_taken_as_resolved": "0.65 eV"}}, "failed": {"barrier for electrons": "an error in a change of 1.63 eV, against a bar of 0.50 and 1.60 for predicting no change"}}, "known_limit": "Against 12 measured cases on GaN and SiC, ten of this method's conduction edges were within about 0.8 eV, as often high as low. MgO's was about 3 eV too low, and that of an oxide of Al and Ti 1.5 eV too high. So a change in the barrier for electrons between insulators was no better than predicting none.", "caveats": ["By our own rule, a cell is partly crystallised if its cations' strongest Bragg peak is over half a perfect crystal's. Glassy ones have 0.15 to 0.4 of it, and some lie between.", "The hybrid's gaps of these glasses can miss those of real films by about 2 eV either way. Silica's is 9.9 eV against a measured 8.9 (Afanas'ev and Stesmans, 2000), and MgO's barriers on GaN are 2.3 eV for holes and 0.1 for electrons, against a measured 1.2 and 2.8 (Supardan and colleagues, 2019)."], "against_photoemission": "This very pair wasn't compared. In the check's Al₂O₃ on GaN, the insulator's conduction edge over the channel's valence edge is 0.13 eV above the median of 3 series of measurements (whose values span 0.8 eV), and the barrier for holes is within 0.1 eV of the median of 2 series of measurements (whose values span 0.8 eV). Nitrogen moves the valence edge, and this design may miss by another amount.", "quench_ps": 13.8, "partly_crystallised": false, "strongest_bragg_peak_of_the_cations": 0.224, "barriers_ev": {"electrons": 3.266, "holes": 0.04}, "r2scan_gap_at_one_k_point_ev": 0.754, "largest_force_left_ev_angstrom": 0.076, "structure_from_learned_potential": {"lattice_angstrom": [[9.567, 5.524, 0.0], [-9.567, 5.524, 0.0], [0.0, 0.0, 47.183]], "sites_fractional": [["Ga", 0.9899, 0.4922, 0.5979], ["Ga", 0.166, 0.833, 0.5885], ["Ga", 0.0018, 0.0033, 0.5949], ["Ga", 0.1682, 0.341, 0.597], ["Ga", 0.3388, 0.6685, 0.5921], ["Ga", 0.327, 0.1662, 0.6011], ["Ga", 0.4968, 0.4965, 0.5918], ["Ga", 0.6733, 0.8345, 0.5922], ["Ga", 0.5069, 0.0036, 0.5968], ["Ga", 0.6623, 0.3344, 0.5889], ["Ga", 0.831, 0.6641, 0.5929], ["Ga", 0.8331, 0.1676, 0.5923], ["N", 0.163, 0.6621, 0.5836], ["N", 0.3353, 0.0022, 0.5843], ["N", 0.1674, 0.172, 0.5829], ["N", 0.3325, 0.5004, 0.5799], ["N", 0.505, 0.8384, 0.5807], ["N", 0.4895, 0.3248, 0.5801], ["N", 0.6654, 0.6648, 0.5796], ["N", 0.8358, 0.0024, 0.58], ["N", 0.6628, 0.1655, 0.5795], ["N", 0.8362, 0.5027, 0.5795], ["N", 0.9993, 0.8317, 0.5802], ["N", 0.0033, 0.3373, 0.5814], ["Ga", 0.1651, 0.6638, 0.5395], ["Ga", 0.3363, 0.0037, 0.5402], ["Ga", 0.1678, 0.1684, 0.5411], ["Ga", 0.3325, 0.4987, 0.539], ["Ga", 0.5013, 0.835, 0.5393], ["Ga", 0.4971, 0.3313, 0.5392], ["Ga", 0.6662, 0.6662, 0.5386], ["Ga", 0.8342, 0.0007, 0.539], ["Ga", 0.666, 0.1655, 0.5387], ["Ga", 0.8351, 0.5011, 0.5387], ["Ga", 0.9985, 0.8334, 0.5386], ["Ga", 0.0016, 0.3344, 0.54], ["N", 0.0, 0.5, 0.526], ["N", 0.1667, 0.8333, 0.526], ["N", 0.0, 0.0, 0.526], ["N", 0.1667, 0.3333, 0.526], ["N", 0.3333, 0.6667, 0.526], ["N", 0.3333, 0.1667, 0.526], ["N", 0.5, 0.5, 0.526], ["N", 0.6667, 0.8333, 0.526], ["N", 0.5, 0.0, 0.526], ["N", 0.6667, 0.3333, 0.526], ["N", 0.8333, 0.6667, 0.526], ["N", 0.8333, 0.1667, 0.526], ["Ga", 0.0, 0.5, 0.4846], ["Ga", 0.1667, 0.8333, 0.4846], ["Ga", 0.0, 0.0, 0.4846], ["Ga", 0.1667, 0.3333, 0.4846], ["Ga", 0.3333, 0.6667, 0.4846], ["Ga", 0.3333, 0.1667, 0.4846], ["Ga", 0.5, 0.5, 0.4846], ["Ga", 0.6667, 0.8333, 0.4846], ["Ga", 0.5, 0.0, 0.4846], ["Ga", 0.6667, 0.3333, 0.4846], ["Ga", 0.8333, 0.6667, 0.4846], ["Ga", 0.8333, 0.1667, 0.4846], ["N", 0.1667, 0.6667, 0.471], ["N", 0.3333, 1.0, 0.471], ["N", 0.1667, 0.1667, 0.471], ["N", 0.3333, 0.5, 0.471], ["N", 0.5, 0.8333, 0.471], ["N", 0.5, 0.3333, 0.471], ["N", 0.6667, 0.6667, 0.471], ["N", 0.8333, 1.0, 0.471], ["N", 0.6667, 0.1667, 0.471], ["N", 0.8333, 0.5, 0.471], ["N", 0.0, 0.8333, 0.471], ["N", 1.0, 0.3333, 0.471], ["Ga", 0.1667, 0.6667, 0.4295], ["Ga", 0.3333, 1.0, 0.4295], ["Ga", 0.1667, 0.1667, 0.4295], ["Ga", 0.3333, 0.5, 0.4295], ["Ga", 0.5, 0.8333, 0.4295], ["Ga", 0.5, 0.3333, 0.4295], ["Ga", 0.6667, 0.6667, 0.4295], ["Ga", 0.8333, 1.0, 0.4295], ["Ga", 0.6667, 0.1667, 0.4295], ["Ga", 0.8333, 0.5, 0.4295], ["Ga", 0.0, 0.8333, 0.4295], ["Ga", 1.0, 0.3333, 0.4295], ["N", 0.0, 0.5, 0.416], ["N", 0.1667, 0.8333, 0.416], ["N", 0.0, 0.0, 0.416], ["N", 0.1667, 0.3333, 0.416], ["N", 0.3333, 0.6667, 0.416], ["N", 0.3333, 0.1667, 0.416], ["N", 0.5, 0.5, 0.416], ["N", 0.6667, 0.8333, 0.416], ["N", 0.5, 0.0, 0.416], ["N", 0.6667, 0.3333, 0.416], ["N", 0.8333, 0.6667, 0.416], ["N", 0.8333, 0.1667, 0.416], ["Ga", 0.0, 0.5, 0.3745], ["Ga", 0.1667, 0.8333, 0.3745], ["Ga", 0.0, 0.0, 0.3745], ["Ga", 0.1667, 0.3333, 0.3745], ["Ga", 0.3333, 0.6667, 0.3745], ["Ga", 0.3333, 0.1667, 0.3745], ["Ga", 0.5, 0.5, 0.3745], ["Ga", 0.6667, 0.8333, 0.3745], ["Ga", 0.5, 0.0, 0.3745], ["Ga", 0.6667, 0.3333, 0.3745], ["Ga", 0.8333, 0.6667, 0.3745], ["Ga", 0.8333, 0.1667, 0.3745], ["N", 0.1667, 0.6667, 0.3609], ["N", 0.3333, 1.0, 0.3609], ["N", 0.1667, 0.1667, 0.3609], ["N", 0.3333, 0.5, 0.3609], ["N", 0.5, 0.8333, 0.3609], ["N", 0.5, 0.3333, 0.3609], ["N", 0.6667, 0.6667, 0.3609], ["N", 0.8333, 1.0, 0.3609], ["N", 0.6667, 0.1667, 0.3609], ["N", 0.8333, 0.5, 0.3609], ["N", 0.0, 0.8333, 0.3609], ["N", 1.0, 0.3333, 0.3609], ["H", 0.3333, 1.0, 0.3393], ["H", 0.1667, 0.1667, 0.3393], ["H", 0.3333, 0.5, 0.3393], ["H", 0.5, 0.8333, 0.3393], ["H", 0.6667, 0.6667, 0.3393], ["H", 0.6667, 0.1667, 0.3393], ["H", 0.8333, 0.5, 0.3393], ["H", 0.0, 0.8333, 0.3393], ["H", 1.0, 0.3333, 0.3393], ["Ga", 0.9965, 0.5017, 0.0015], ["Ga", 0.1684, 0.8362, 0.0025], ["Ga", 0.9999, 0.0023, 0.0017], ["Ga", 0.1626, 0.333, 0.003], ["Ga", 0.3338, 0.6636, 0.997], ["Ga", 0.33, 0.167, 0.0011], ["Ga", 0.5023, 0.4989, 0.001], ["Ga", 0.6718, 0.831, 0.0015], ["Ga", 0.5002, 0.0004, 0.9998], ["Ga", 0.6602, 0.3265, 0.9981], ["Ga", 0.8322, 0.6666, 0.0016], ["Ga", 0.8247, 0.1594, 0.9978], ["N", 0.1705, 0.6671, 0.0132], ["N", 0.3341, 0.0014, 0.0144], ["N", 0.1653, 0.168, 0.0152], ["N", 0.3344, 0.5015, 0.0129], ["N", 0.4991, 0.8294, 0.0111], ["N", 0.4984, 0.3315, 0.014], ["N", 0.6652, 0.6628, 0.0152], ["N", 0.8331, 0.0012, 0.0147], ["N", 0.6649, 0.1652, 0.0134], ["N", 0.8273, 0.4948, 0.0133], ["N", 0.0002, 0.835, 0.0143], ["N", 0.9917, 0.3307, 0.0129], ["Ga", 0.168, 0.6667, 0.0551], ["Ga", 0.3341, 0.0008, 0.0555], ["Ga", 0.1669, 0.1665, 0.056], ["Ga", 0.3343, 0.5012, 0.055], ["Ga", 0.4995, 0.8326, 0.0543], ["Ga", 0.5005, 0.3331, 0.0551], ["Ga", 0.6665, 0.6661, 0.0559], ["Ga", 0.8336, 0.001, 0.0554], ["Ga", 0.667, 0.1671, 0.0546], ["Ga", 0.8316, 0.4984, 0.055], ["Ga", 0.9999, 0.8338, 0.0557], ["Ga", 0.9976, 0.332, 0.0549], ["N", 0.0, 0.5, 0.0686], ["N", 0.1667, 0.8333, 0.0686], ["N", 0.0, 0.0, 0.0686], ["N", 0.1667, 0.3333, 0.0686], ["N", 0.3333, 0.6667, 0.0686], ["N", 0.3333, 0.1667, 0.0686], ["N", 0.5, 0.5, 0.0686], ["N", 0.6667, 0.8333, 0.0686], ["N", 0.5, 0.0, 0.0686], ["N", 0.6667, 0.3333, 0.0686], ["N", 0.8333, 0.6667, 0.0686], ["N", 0.8333, 0.1667, 0.0686], ["Ga", 0.0, 0.5, 0.1101], ["Ga", 0.1667, 0.8333, 0.1101], ["Ga", 0.0, 0.0, 0.1101], ["Ga", 0.1667, 0.3333, 0.1101], ["Ga", 0.3333, 0.6667, 0.1101], ["Ga", 0.3333, 0.1667, 0.1101], ["Ga", 0.5, 0.5, 0.1101], ["Ga", 0.6667, 0.8333, 0.1101], ["Ga", 0.5, 0.0, 0.1101], ["Ga", 0.6667, 0.3333, 0.1101], ["Ga", 0.8333, 0.6667, 0.1101], ["Ga", 0.8333, 0.1667, 0.1101], ["N", 0.1667, 0.6667, 0.1237], ["N", 0.3333, 1.0, 0.1237], ["N", 0.1667, 0.1667, 0.1237], ["N", 0.3333, 0.5, 0.1237], ["N", 0.5, 0.8333, 0.1237], ["N", 0.5, 0.3333, 0.1237], ["N", 0.6667, 0.6667, 0.1237], ["N", 0.8333, 1.0, 0.1237], ["N", 0.6667, 0.1667, 0.1237], ["N", 0.8333, 0.5, 0.1237], ["N", 0.0, 0.8333, 0.1237], ["N", 1.0, 0.3333, 0.1237], ["Ga", 0.1667, 0.6667, 0.1651], ["Ga", 0.3333, 1.0, 0.1651], ["Ga", 0.1667, 0.1667, 0.1651], ["Ga", 0.3333, 0.5, 0.1651], ["Ga", 0.5, 0.8333, 0.1651], ["Ga", 0.5, 0.3333, 0.1651], ["Ga", 0.6667, 0.6667, 0.1651], ["Ga", 0.8333, 1.0, 0.1651], ["Ga", 0.6667, 0.1667, 0.1651], ["Ga", 0.8333, 0.5, 0.1651], ["Ga", 0.0, 0.8333, 0.1651], ["Ga", 1.0, 0.3333, 0.1651], ["N", 0.0, 0.5, 0.1787], ["N", 0.1667, 0.8333, 0.1787], ["N", 0.0, 0.0, 0.1787], ["N", 0.1667, 0.3333, 0.1787], ["N", 0.3333, 0.6667, 0.1787], ["N", 0.3333, 0.1667, 0.1787], ["N", 0.5, 0.5, 0.1787], ["N", 0.6667, 0.8333, 0.1787], ["N", 0.5, 0.0, 0.1787], ["N", 0.6667, 0.3333, 0.1787], ["N", 0.8333, 0.6667, 0.1787], ["N", 0.8333, 0.1667, 0.1787], ["Ga", 0.0, 0.5, 0.2202], ["Ga", 0.1667, 0.8333, 0.2202], ["Ga", 0.0, 0.0, 0.2202], ["Ga", 0.1667, 0.3333, 0.2202], ["Ga", 0.3333, 0.6667, 0.2202], ["Ga", 0.3333, 0.1667, 0.2202], ["Ga", 0.5, 0.5, 0.2202], ["Ga", 0.6667, 0.8333, 0.2202], ["Ga", 0.5, 0.0, 0.2202], ["Ga", 0.6667, 0.3333, 0.2202], ["Ga", 0.8333, 0.6667, 0.2202], ["Ga", 0.8333, 0.1667, 0.2202], ["N", 0.1667, 0.6667, 0.2337], ["N", 0.3333, 1.0, 0.2337], ["N", 0.1667, 0.1667, 0.2337], ["N", 0.3333, 0.5, 0.2337], ["N", 0.5, 0.8333, 0.2337], ["N", 0.5, 0.3333, 0.2337], ["N", 0.6667, 0.6667, 0.2337], ["N", 0.8333, 1.0, 0.2337], ["N", 0.6667, 0.1667, 0.2337], ["N", 0.8333, 0.5, 0.2337], ["N", 0.0, 0.8333, 0.2337], ["N", 1.0, 0.3333, 0.2337], ["H", 0.3333, 1.0, 0.2554], ["H", 0.1667, 0.1667, 0.2554], ["H", 0.3333, 0.5, 0.2554], ["H", 0.5, 0.8333, 0.2554], ["H", 0.6667, 0.6667, 0.2554], ["H", 0.6667, 0.1667, 0.2554], ["H", 0.8333, 0.5, 0.2554], ["H", 0.0, 0.8333, 0.2554], ["H", 1.0, 0.3333, 0.2554], ["O", 0.0851, 0.603, 0.8643], ["Al", 0.2246, 0.1898, 0.7243], ["Al", 0.3405, 0.3573, 0.652], ["N", 0.3472, 0.2683, 0.6939], ["N", 0.0804, 0.7625, 0.7052], ["Al", 0.8725, 0.8783, 0.7638], ["Al", 0.6672, 0.4286, 0.7544], ["Al", 0.4202, 0.9192, 0.8929], ["O", 0.5459, 0.3137, 0.7802], ["O", 0.8132, 0.1869, 0.6295], ["N", 0.6124, 0.0002, 0.9004], ["O", 0.0899, 0.5169, 0.7254], ["O", 0.8981, 0.0343, 0.7788], ["Si", 0.7945, 0.31, 0.6432], ["N", 0.3963, 0.0478, 0.9133], ["Al", 0.4828, 0.3257, 0.9478], ["O", 0.6505, 0.5891, 0.8321], ["Al", 0.1399, 0.884, 0.8022], ["Al", 0.6505, 0.6822, 0.802], ["O", 0.2117, 0.2467, 0.9138], ["O", 0.8411, 0.4928, 0.883], ["N", 0.6889, 0.3067, 0.7321], ["Al", 0.4656, 0.4575, 0.7038], ["O", 0.3517, 0.5094, 0.9059], ["Al", 0.6802, 0.6607, 0.9439], ["Al", 0.8947, 0.4136, 0.7366], ["O", 0.7254, 0.7141, 0.7682], ["O", 0.874, 0.5581, 0.7532], ["O", 0.8716, 0.2178, 0.8135], ["Al", 0.8387, 0.9894, 0.9485], ["O", 0.5311, 0.982, 0.636], ["O", 0.0092, 0.0471, 0.9626], ["Al", 0.9621, 0.999, 0.8137], ["N", 0.7182, 0.5857, 0.9127], ["O", 0.3621, 0.9077, 0.856], ["Al", 0.1999, 0.4568, 0.7389], ["O", 0.9455, 0.0433, 0.852], ["O", 0.3812, 0.6848, 0.6302], ["O", 0.9287, 0.3104, 0.7583], ["Si", 0.1994, 0.374, 0.8974], ["O", 0.4941, 0.805, 0.6796], ["Al", 0.6711, 0.8708, 0.9003], ["Al", 0.5326, 0.8272, 0.6445], ["Al", 0.0546, 0.5872, 0.6947], ["O", 0.8752, 0.8238, 0.6815], ["O", 0.4716, 0.0005, 0.9614], ["O", 0.781, 0.8363, 0.821], ["O", 0.3793, 0.5262, 0.7289], ["O", 0.6032, 0.793, 0.7298], ["O", 0.1482, 0.0117, 0.8928], ["O", 0.2031, 0.65, 0.6733], ["Al", 0.5453, 0.0654, 0.672], ["O", 0.7969, 0.6558, 0.6325], ["O", 0.3576, 0.777, 0.7813], ["O", 0.8821, 0.4727, 0.6977], ["N", 0.1228, 0.2003, 0.8126], ["O", 0.4818, 0.3194, 0.9101], ["O", 0.6236, 0.4662, 0.6811], ["O", 0.1704, 0.3268, 0.8649], ["Al", 0.5469, 0.6358, 0.7487], ["O", 0.1119, 0.7377, 0.8216], ["Al", 0.1282, 0.4703, 0.947], ["O", 0.0251, 0.5389, 0.9619], ["N", 0.69, 0.2405, 0.6711], ["Al", 0.3328, 0.6184, 0.7953], ["O", 0.7797, 0.1056, 0.96], ["O", 0.49, 0.6235, 0.7855], ["O", 0.3377, 0.0776, 0.8075], ["N", 0.3067, 0.1821, 0.6405], ["Al", 0.7127, 0.1643, 0.8798], ["O", 0.586, 0.5052, 0.7344], ["O", 0.9562, 0.8554, 0.7342], ["N", 0.3141, 0.1688, 0.9606], ["O", 0.2106, 0.397, 0.6358], ["O", 0.012, 0.7101, 0.9136], ["Si", 0.404, 0.1638, 0.7741], ["Al", 0.1642, 0.1903, 0.9487], ["Al", 0.6044, 0.1193, 0.7405], ["Si", 0.5162, 0.8492, 0.713], ["O", 0.309, 0.6175, 0.9546], ["O", 0.5627, 0.7295, 0.9261], ["Al", 0.9851, 0.4469, 0.8845], ["Si", 0.3356, 0.866, 0.7572], ["O", 0.6751, 0.0594, 0.7648], ["Al", 0.839, 0.1586, 0.7772], ["O", 0.5954, 0.0224, 0.7077], ["O", 0.7329, 0.8217, 0.9656], ["O", 0.1661, 0.8444, 0.9623], ["N", 0.2743, 0.1858, 0.7613], ["N", 0.893, 0.2829, 0.8641], ["Al", 0.5899, 0.1143, 0.9322], ["O", 0.6964, 0.2624, 0.9089], ["O", 0.1501, 0.3344, 0.9636], ["O", 0.6571, 0.7756, 0.8706], ["O", 0.6869, 0.365, 0.6275], ["O", 0.3472, 0.7474, 0.9048], ["O", 0.9808, 0.9586, 0.6313], ["O", 0.8508, 0.6676, 0.963], ["Al", 0.7002, 0.3674, 0.6959], ["O", 0.5363, 0.5003, 0.9616], ["O", 0.1366, 0.034, 0.6966], ["O", 0.1107, 0.97, 0.8343], ["Al", 0.2398, 0.1516, 0.8308], ["Al", 0.2394, 0.7233, 0.8447], ["O", 0.1322, 0.2723, 0.7364], ["Al", 0.959, 0.6148, 0.8417], ["O", 0.8533, 0.4529, 0.8252], ["Al", 0.4464, 0.0867, 0.8409], ["O", 0.3656, 0.1793, 0.8574], ["O", 0.1678, 0.8264, 0.7655], ["Al", 0.2692, 0.8307, 0.6935], ["N", 0.3568, 0.0041, 0.6774], ["Al", 0.2838, 0.5631, 0.6569], ["Al", 0.0195, 0.9462, 0.8686], ["O", 0.2201, 0.4569, 0.7766], ["Al", 0.6563, 0.493, 0.6449], ["O", 0.3865, 0.5074, 0.6748], ["Al", 0.8358, 0.8249, 0.6463], ["O", 0.8383, 0.9424, 0.914], ["Si", 0.8701, 0.6496, 0.8956], ["N", 0.4256, 0.0444, 0.7558], ["N", 0.8949, 0.7426, 0.8638], ["O", 0.4998, 0.4699, 0.6304], ["Al", 0.0145, 0.2276, 0.8443], ["O", 0.3115, 0.6337, 0.8305], ["Si", 0.0084, 0.8687, 0.7008], ["Al", 0.1788, 0.2725, 0.7763], ["N", 0.0826, 0.4159, 0.9115], ["Si", 0.3941, 0.6534, 0.9222], ["Si", 0.2988, 0.1183, 0.674], ["Al", 0.0138, 0.7284, 0.7446], ["O", 0.9453, 0.456, 0.6367], ["Si", 0.8027, 0.2913, 0.8338], ["Al", 0.0109, 0.6907, 0.9494], ["N", 0.6338, 0.1802, 0.8451], ["O", 0.9906, 0.8786, 0.7892], ["Si", 0.7407, 0.7324, 0.8499], ["N", 0.3535, 0.8068, 0.7248], ["Al", 0.3157, 0.0004, 0.9479], ["Al", 0.6651, 0.4038, 0.9027], ["O", 0.6152, 0.2886, 0.9596], ["O", 0.6833, 0.8284, 0.6328], ["Al", 0.3214, 0.1519, 0.8958]]}, "structure_after_r2scan": {"lattice_angstrom": [[9.567, 5.524, 0.0], [-9.567, 5.524, 0.0], [0.0, 0.0, 47.183]], "sites_fractional": [["Ga", 0.9901, 0.4904, 0.5979], ["Ga", 0.1669, 0.8329, 0.5893], ["Ga", 0.0024, 0.003, 0.5951], ["Ga", 0.1697, 0.3404, 0.5977], ["Ga", 0.34, 0.6686, 0.5928], ["Ga", 0.3281, 0.1663, 0.6014], ["Ga", 0.4985, 0.4963, 0.5927], ["Ga", 0.6736, 0.8338, 0.5929], ["Ga", 0.5076, 0.0041, 0.5964], ["Ga", 0.6633, 0.3338, 0.5897], ["Ga", 0.8323, 0.6641, 0.5935], ["Ga", 0.8344, 0.167, 0.5926], ["N", 0.164, 0.6616, 0.5836], ["N", 0.3358, 0.0021, 0.5838], ["N", 0.1681, 0.1717, 0.5829], ["N", 0.3343, 0.5007, 0.5803], ["N", 0.5057, 0.8374, 0.5807], ["N", 0.4915, 0.3254, 0.5802], ["N", 0.6665, 0.6649, 0.5799], ["N", 0.8356, 0.0013, 0.5801], ["N", 0.6651, 0.1666, 0.5795], ["N", 0.8368, 0.5025, 0.5797], ["N", 0.0002, 0.8312, 0.5803], ["N", 0.005, 0.3366, 0.5814], ["Ga", 0.1652, 0.6638, 0.5399], ["Ga", 0.3362, 0.0037, 0.5405], ["Ga", 0.1679, 0.1686, 0.5413], ["Ga", 0.3327, 0.4987, 0.5395], ["Ga", 0.5015, 0.8348, 0.5396], ["Ga", 0.4974, 0.3313, 0.5396], ["Ga", 0.6663, 0.6662, 0.5391], ["Ga", 0.834, 0.0005, 0.5393], ["Ga", 0.6663, 0.1659, 0.539], ["Ga", 0.835, 0.5011, 0.5391], ["Ga", 0.9986, 0.8332, 0.539], ["Ga", 0.002, 0.3343, 0.5403], ["N", 0.0, 0.5, 0.526], ["N", 0.1667, 0.8333, 0.526], ["N", 0.0, 0.0, 0.526], ["N", 0.1667, 0.3333, 0.526], ["N", 0.3333, 0.6667, 0.526], ["N", 0.3333, 0.1667, 0.526], ["N", 0.5, 0.5, 0.526], ["N", 0.6667, 0.8333, 0.526], ["N", 0.5, 0.0, 0.526], ["N", 0.6667, 0.3333, 0.526], ["N", 0.8333, 0.6667, 0.526], ["N", 0.8333, 0.1667, 0.526], ["Ga", 0.0, 0.5, 0.4846], ["Ga", 0.1667, 0.8333, 0.4846], ["Ga", 0.0, 0.0, 0.4846], ["Ga", 0.1667, 0.3333, 0.4846], ["Ga", 0.3333, 0.6667, 0.4846], ["Ga", 0.3333, 0.1667, 0.4846], ["Ga", 0.5, 0.5, 0.4846], ["Ga", 0.6667, 0.8333, 0.4846], ["Ga", 0.5, 0.0, 0.4846], ["Ga", 0.6667, 0.3333, 0.4846], ["Ga", 0.8333, 0.6667, 0.4846], ["Ga", 0.8333, 0.1667, 0.4846], ["N", 0.1667, 0.6667, 0.471], ["N", 0.3333, 1.0, 0.471], ["N", 0.1667, 0.1667, 0.471], ["N", 0.3333, 0.5, 0.471], ["N", 0.5, 0.8333, 0.471], ["N", 0.5, 0.3333, 0.471], ["N", 0.6667, 0.6667, 0.471], ["N", 0.8333, 1.0, 0.471], ["N", 0.6667, 0.1667, 0.471], ["N", 0.8333, 0.5, 0.471], ["N", 0.0, 0.8333, 0.471], ["N", 1.0, 0.3333, 0.471], ["Ga", 0.1667, 0.6667, 0.4295], ["Ga", 0.3333, 1.0, 0.4295], ["Ga", 0.1667, 0.1667, 0.4295], ["Ga", 0.3333, 0.5, 0.4295], ["Ga", 0.5, 0.8333, 0.4295], ["Ga", 0.5, 0.3333, 0.4295], ["Ga", 0.6667, 0.6667, 0.4295], ["Ga", 0.8333, 1.0, 0.4295], ["Ga", 0.6667, 0.1667, 0.4295], ["Ga", 0.8333, 0.5, 0.4295], ["Ga", 0.0, 0.8333, 0.4295], ["Ga", 1.0, 0.3333, 0.4295], ["N", 0.0, 0.5, 0.416], ["N", 0.1667, 0.8333, 0.416], ["N", 0.0, 0.0, 0.416], ["N", 0.1667, 0.3333, 0.416], ["N", 0.3333, 0.6667, 0.416], ["N", 0.3333, 0.1667, 0.416], ["N", 0.5, 0.5, 0.416], ["N", 0.6667, 0.8333, 0.416], ["N", 0.5, 0.0, 0.416], ["N", 0.6667, 0.3333, 0.416], ["N", 0.8333, 0.6667, 0.416], ["N", 0.8333, 0.1667, 0.416], ["Ga", 0.0, 0.5, 0.3745], ["Ga", 0.1667, 0.8333, 0.3745], ["Ga", 0.0, 0.0, 0.3745], ["Ga", 0.1667, 0.3333, 0.3745], ["Ga", 0.3333, 0.6667, 0.3745], ["Ga", 0.3333, 0.1667, 0.3745], ["Ga", 0.5, 0.5, 0.3745], ["Ga", 0.6667, 0.8333, 0.3745], ["Ga", 0.5, 0.0, 0.3745], ["Ga", 0.6667, 0.3333, 0.3745], ["Ga", 0.8333, 0.6667, 0.3745], ["Ga", 0.8333, 0.1667, 0.3745], ["N", 0.1667, 0.6667, 0.3609], ["N", 0.3333, 1.0, 0.3609], ["N", 0.1667, 0.1667, 0.3609], ["N", 0.3333, 0.5, 0.3609], ["N", 0.5, 0.8333, 0.3609], ["N", 0.5, 0.3333, 0.3609], ["N", 0.6667, 0.6667, 0.3609], ["N", 0.8333, 1.0, 0.3609], ["N", 0.6667, 0.1667, 0.3609], ["N", 0.8333, 0.5, 0.3609], ["N", 0.0, 0.8333, 0.3609], ["N", 1.0, 0.3333, 0.3609], ["H", 0.3333, 1.0, 0.3393], ["H", 0.1667, 0.1667, 0.3393], ["H", 0.3333, 0.5, 0.3393], ["H", 0.5, 0.8333, 0.3393], ["H", 0.6667, 0.6667, 0.3393], ["H", 0.6667, 0.1667, 0.3393], ["H", 0.8333, 0.5, 0.3393], ["H", 0.0, 0.8333, 0.3393], ["H", 1.0, 0.3333, 0.3393], ["Ga", 0.9966, 0.5025, 0.0013], ["Ga", 0.1692, 0.837, 0.0022], ["Ga", 0.0006, 0.003, 0.0015], ["Ga", 0.1629, 0.3338, 0.0028], ["Ga", 0.334, 0.6647, 0.9967], ["Ga", 0.3305, 0.1681, 0.0007], ["Ga", 0.5026, 0.5004, 0.0008], ["Ga", 0.6724, 0.8321, 0.0014], ["Ga", 0.5016, 0.0026, 0.9991], ["Ga", 0.6605, 0.3286, 0.9979], ["Ga", 0.8325, 0.6678, 0.0014], ["Ga", 0.826, 0.1604, 0.998], ["N", 0.171, 0.6682, 0.0132], ["N", 0.3351, 0.0024, 0.0142], ["N", 0.1656, 0.169, 0.0151], ["N", 0.3345, 0.5025, 0.0129], ["N", 0.4999, 0.8312, 0.011], ["N", 0.4982, 0.333, 0.0142], ["N", 0.6657, 0.6638, 0.0153], ["N", 0.8343, 0.0015, 0.0149], ["N", 0.6656, 0.1667, 0.0133], ["N", 0.8281, 0.4962, 0.0134], ["N", 0.0014, 0.8362, 0.0143], ["N", 0.9929, 0.3324, 0.0131], ["Ga", 0.1681, 0.6669, 0.0548], ["Ga", 0.3342, 0.001, 0.0552], ["Ga", 0.1668, 0.1666, 0.0558], ["Ga", 0.3344, 0.5013, 0.0547], ["Ga", 0.4994, 0.8328, 0.054], ["Ga", 0.5003, 0.3333, 0.0549], ["Ga", 0.6666, 0.6661, 0.0557], ["Ga", 0.8337, 0.0009, 0.0554], ["Ga", 0.6669, 0.1672, 0.0544], ["Ga", 0.8316, 0.4985, 0.0548], ["Ga", 1.0, 0.834, 0.0554], ["Ga", 0.9975, 0.3322, 0.0548], ["N", 0.0, 0.5, 0.0686], ["N", 0.1667, 0.8333, 0.0686], ["N", 0.0, 0.0, 0.0686], ["N", 0.1667, 0.3333, 0.0686], ["N", 0.3333, 0.6667, 0.0686], ["N", 0.3333, 0.1667, 0.0686], ["N", 0.5, 0.5, 0.0686], ["N", 0.6667, 0.8333, 0.0686], ["N", 0.5, 0.0, 0.0686], ["N", 0.6667, 0.3333, 0.0686], ["N", 0.8333, 0.6667, 0.0686], ["N", 0.8333, 0.1667, 0.0686], ["Ga", 0.0, 0.5, 0.1101], ["Ga", 0.1667, 0.8333, 0.1101], ["Ga", 0.0, 0.0, 0.1101], ["Ga", 0.1667, 0.3333, 0.1101], ["Ga", 0.3333, 0.6667, 0.1101], ["Ga", 0.3333, 0.1667, 0.1101], ["Ga", 0.5, 0.5, 0.1101], ["Ga", 0.6667, 0.8333, 0.1101], ["Ga", 0.5, 0.0, 0.1101], ["Ga", 0.6667, 0.3333, 0.1101], ["Ga", 0.8333, 0.6667, 0.1101], ["Ga", 0.8333, 0.1667, 0.1101], ["N", 0.1667, 0.6667, 0.1237], ["N", 0.3333, 1.0, 0.1237], ["N", 0.1667, 0.1667, 0.1237], ["N", 0.3333, 0.5, 0.1237], ["N", 0.5, 0.8333, 0.1237], ["N", 0.5, 0.3333, 0.1237], ["N", 0.6667, 0.6667, 0.1237], ["N", 0.8333, 1.0, 0.1237], ["N", 0.6667, 0.1667, 0.1237], ["N", 0.8333, 0.5, 0.1237], ["N", 0.0, 0.8333, 0.1237], ["N", 1.0, 0.3333, 0.1237], ["Ga", 0.1667, 0.6667, 0.1651], ["Ga", 0.3333, 1.0, 0.1651], ["Ga", 0.1667, 0.1667, 0.1651], ["Ga", 0.3333, 0.5, 0.1651], ["Ga", 0.5, 0.8333, 0.1651], ["Ga", 0.5, 0.3333, 0.1651], ["Ga", 0.6667, 0.6667, 0.1651], ["Ga", 0.8333, 1.0, 0.1651], ["Ga", 0.6667, 0.1667, 0.1651], ["Ga", 0.8333, 0.5, 0.1651], ["Ga", 0.0, 0.8333, 0.1651], ["Ga", 1.0, 0.3333, 0.1651], ["N", 0.0, 0.5, 0.1787], ["N", 0.1667, 0.8333, 0.1787], ["N", 0.0, 0.0, 0.1787], ["N", 0.1667, 0.3333, 0.1787], ["N", 0.3333, 0.6667, 0.1787], ["N", 0.3333, 0.1667, 0.1787], ["N", 0.5, 0.5, 0.1787], ["N", 0.6667, 0.8333, 0.1787], ["N", 0.5, 0.0, 0.1787], ["N", 0.6667, 0.3333, 0.1787], ["N", 0.8333, 0.6667, 0.1787], ["N", 0.8333, 0.1667, 0.1787], ["Ga", 0.0, 0.5, 0.2202], ["Ga", 0.1667, 0.8333, 0.2202], ["Ga", 0.0, 0.0, 0.2202], ["Ga", 0.1667, 0.3333, 0.2202], ["Ga", 0.3333, 0.6667, 0.2202], ["Ga", 0.3333, 0.1667, 0.2202], ["Ga", 0.5, 0.5, 0.2202], ["Ga", 0.6667, 0.8333, 0.2202], ["Ga", 0.5, 0.0, 0.2202], ["Ga", 0.6667, 0.3333, 0.2202], ["Ga", 0.8333, 0.6667, 0.2202], ["Ga", 0.8333, 0.1667, 0.2202], ["N", 0.1667, 0.6667, 0.2337], ["N", 0.3333, 1.0, 0.2337], ["N", 0.1667, 0.1667, 0.2337], ["N", 0.3333, 0.5, 0.2337], ["N", 0.5, 0.8333, 0.2337], ["N", 0.5, 0.3333, 0.2337], ["N", 0.6667, 0.6667, 0.2337], ["N", 0.8333, 1.0, 0.2337], ["N", 0.6667, 0.1667, 0.2337], ["N", 0.8333, 0.5, 0.2337], ["N", 0.0, 0.8333, 0.2337], ["N", 1.0, 0.3333, 0.2337], ["H", 0.3333, 1.0, 0.2554], ["H", 0.1667, 0.1667, 0.2554], ["H", 0.3333, 0.5, 0.2554], ["H", 0.5, 0.8333, 0.2554], ["H", 0.6667, 0.6667, 0.2554], ["H", 0.6667, 0.1667, 0.2554], ["H", 0.8333, 0.5, 0.2554], ["H", 0.0, 0.8333, 0.2554], ["H", 1.0, 0.3333, 0.2554], ["O", 0.0861, 0.6077, 0.8642], ["Al", 0.2245, 0.1969, 0.7238], ["Al", 0.3445, 0.3572, 0.6535], ["N", 0.3467, 0.274, 0.6928], ["N", 0.0849, 0.7663, 0.7054], ["Al", 0.8754, 0.8821, 0.7637], ["Al", 0.6705, 0.436, 0.7545], ["Al", 0.4173, 0.9187, 0.8918], ["O", 0.5456, 0.3194, 0.7798], ["O", 0.8168, 0.1835, 0.6297], ["N", 0.61, 0.9999, 0.8997], ["O", 0.0934, 0.5253, 0.7273], ["O", 0.8954, 0.0355, 0.7785], ["Si", 0.7963, 0.3052, 0.6439], ["N", 0.3939, 0.0467, 0.9126], ["Al", 0.4825, 0.329, 0.9474], ["O", 0.6499, 0.5914, 0.8316], ["Al", 0.1415, 0.8882, 0.8021], ["Al", 0.6525, 0.6867, 0.8017], ["O", 0.2129, 0.2516, 0.9138], ["O", 0.8423, 0.4943, 0.8841], ["N", 0.6938, 0.313, 0.7331], ["Al", 0.4697, 0.4625, 0.7041], ["O", 0.3525, 0.5126, 0.9057], ["Al", 0.677, 0.6622, 0.9432], ["Al", 0.8977, 0.4166, 0.7377], ["O", 0.7286, 0.7178, 0.768], ["O", 0.8767, 0.5632, 0.7533], ["O", 0.8768, 0.2246, 0.8143], ["Al", 0.8388, 0.988, 0.9485], ["O", 0.5316, 0.9848, 0.6345], ["O", 0.0103, 0.0458, 0.9625], ["Al", 0.9625, 0.0024, 0.8135], ["N", 0.7173, 0.5864, 0.9128], ["O", 0.3615, 0.9106, 0.8551], ["Al", 0.2061, 0.4656, 0.7392], ["O", 0.9467, 0.0457, 0.8521], ["O", 0.3816, 0.687, 0.631], ["O", 0.928, 0.309, 0.7587], ["Si", 0.1999, 0.3774, 0.897], ["O", 0.5086, 0.8461, 0.6797], ["Al", 0.6695, 0.8715, 0.8999], ["Al", 0.533, 0.8325, 0.6445], ["Al", 0.0589, 0.5901, 0.6959], ["O", 0.8787, 0.825, 0.6817], ["O", 0.4714, 0.0044, 0.9609], ["O", 0.7817, 0.8394, 0.8212], ["O", 0.3836, 0.5328, 0.7286], ["O", 0.6096, 0.7982, 0.7289], ["O", 0.1463, 0.0158, 0.8933], ["O", 0.2078, 0.651, 0.6743], ["Al", 0.5495, 0.0583, 0.6742], ["O", 0.7976, 0.6549, 0.6328], ["O", 0.3597, 0.7844, 0.7824], ["O", 0.8875, 0.4714, 0.6974], ["N", 0.1213, 0.2016, 0.8123], ["O", 0.4821, 0.3201, 0.91], ["O", 0.6276, 0.4629, 0.6815], ["O", 0.1698, 0.33, 0.8646], ["Al", 0.5511, 0.6416, 0.7485], ["O", 0.1119, 0.7402, 0.8212], ["Al", 0.128, 0.4715, 0.9468], ["O", 0.0254, 0.5404, 0.962], ["N", 0.6941, 0.2351, 0.6718], ["Al", 0.3358, 0.6243, 0.7955], ["O", 0.7851, 0.1054, 0.9609], ["O", 0.4933, 0.632, 0.785], ["O", 0.338, 0.0846, 0.8072], ["N", 0.3071, 0.1815, 0.6404], ["Al", 0.7126, 0.1659, 0.8795], ["O", 0.5899, 0.5114, 0.7341], ["O", 0.9603, 0.8599, 0.7342], ["N", 0.3134, 0.1701, 0.9603], ["O", 0.2133, 0.397, 0.6363], ["O", 0.0117, 0.715, 0.9135], ["Si", 0.4021, 0.1701, 0.7736], ["Al", 0.1629, 0.191, 0.9481], ["Al", 0.6074, 0.1288, 0.7439], ["Si", 0.524, 0.8633, 0.715], ["O", 0.3087, 0.6186, 0.9547], ["O", 0.5612, 0.7324, 0.9263], ["Al", 0.9869, 0.4507, 0.884], ["Si", 0.3379, 0.8719, 0.7579], ["O", 0.6683, 0.0679, 0.77], ["Al", 0.8386, 0.1611, 0.7786], ["O", 0.6041, 0.0353, 0.712], ["O", 0.7324, 0.8212, 0.9657], ["O", 0.1664, 0.845, 0.9622], ["N", 0.2728, 0.1916, 0.7607], ["N", 0.8925, 0.285, 0.8645], ["Al", 0.5807, 0.1084, 0.93], ["O", 0.693, 0.2608, 0.9091], ["O", 0.1482, 0.3345, 0.9636], ["O", 0.6546, 0.7741, 0.8706], ["O", 0.6891, 0.3622, 0.6281], ["O", 0.3448, 0.7496, 0.9051], ["O", 0.9792, 0.9566, 0.6312], ["O", 0.852, 0.6689, 0.9632], ["Al", 0.7055, 0.3648, 0.6964], ["O", 0.5334, 0.503, 0.9615], ["O", 0.1403, 0.0372, 0.6963], ["O", 0.1128, 0.9729, 0.8343], ["Al", 0.2401, 0.1556, 0.8304], ["Al", 0.2389, 0.7258, 0.8439], ["O", 0.1345, 0.2819, 0.7353], ["Al", 0.9602, 0.6197, 0.8415], ["O", 0.8537, 0.457, 0.8257], ["Al", 0.4478, 0.0921, 0.8401], ["O", 0.3646, 0.1814, 0.8572], ["O", 0.1694, 0.8301, 0.7657], ["Al", 0.2746, 0.8348, 0.6946], ["N", 0.3618, 0.0076, 0.6783], ["Al", 0.2834, 0.561, 0.6572], ["Al", 0.0216, 0.9492, 0.8681], ["O", 0.2239, 0.4623, 0.7768], ["Al", 0.6591, 0.4904, 0.6456], ["O", 0.3963, 0.5172, 0.6744], ["Al", 0.8357, 0.8241, 0.6469], ["O", 0.8347, 0.939, 0.9142], ["Si", 0.8692, 0.6515, 0.8957], ["N", 0.4233, 0.0497, 0.7559], ["N", 0.8949, 0.744, 0.8637], ["O", 0.5031, 0.4675, 0.6308], ["Al", 0.0138, 0.2303, 0.8439], ["O", 0.3116, 0.6346, 0.8308], ["Si", 0.0128, 0.872, 0.701], ["Al", 0.1775, 0.2766, 0.7762], ["N", 0.0839, 0.4201, 0.9113], ["Si", 0.3928, 0.6557, 0.9221], ["Si", 0.301, 0.1192, 0.6742], ["Al", 0.0169, 0.7321, 0.7449], ["O", 0.9471, 0.4521, 0.6363], ["Si", 0.8033, 0.2952, 0.8342], ["Al", 0.0102, 0.6913, 0.9491], ["N", 0.6344, 0.1851, 0.8454], ["O", 0.9923, 0.8832, 0.7892], ["Si", 0.7403, 0.7337, 0.8498], ["N", 0.3582, 0.8102, 0.7258], ["Al", 0.3133, 0.0011, 0.9471], ["Al", 0.6662, 0.4044, 0.9028], ["O", 0.6149, 0.2962, 0.9601], ["O", 0.6817, 0.827, 0.6334], ["Al", 0.3211, 0.1536, 0.8952]]}, "definitions": "The barrier for holes is the channel's valence edge less the insulator's, and that for electrons is the insulator's conduction edge less the channel's. By our own rule, the glass's valence edge passes over one filled level for every 20 anions, which in oxides usually puts it 0.2 to 0.7 eV under the highest, and with nitrogen can put it further. Its conduction edge passes over up to as many empty levels that are spread over fewer than ten atoms.", "run_times": ["r²SCAN and HSE06 on the channel's crystal (4 atoms): 11 s on 16 vCPUs (Intel Xeon).", "melt, quench and vibrations of the glass with PET-MAD, 6 runs (125 atoms): 2,082 to 2,630 s each on 4 vCPUs (AMD EPYC).", "r²SCAN relaxation of the glass in the DFT code, 6 runs (125 atoms): 127 to 784 s each on 16 vCPUs (Intel Xeon).", "levels of the glass in the DFT code, once with HSE06 and twice with dielectric-dependent PBE0, 6 runs (125 atoms): 215 to 430 s each on 16 vCPUs (Intel Xeon).", "melt and quench of the insulator on the channel with PET-MAD, 10 runs (311 atoms): 1,290 to 1,848 s each on 16 vCPUs (AMD EPYC).", "r²SCAN relaxation of the stack in the DFT code, 10 runs (401 atoms): 410 to 2,162 s each on 16 vCPUs (AMD EPYC, Intel Xeon)."]}